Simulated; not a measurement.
{"formula": "PbFe(BO3)2", "space_group": "R-3", "property": "magnetic moments under pressure", "method": {"name": "r²SCAN+U (U = 2.5 eV on Fe), from cells of slightly less and more volume with the shape and atoms relaxed, at 0 K", "program": "dft", "known_error": "In our tests of r²SCAN on three strongly magnetic metals, the net moment's fall with pressure was within 12% of the measured one in two of them, but three times too small in YFe₂, and in 29 crystals whose d ln m/d ln V was 1 or more, another meta-GGA found no magnetic order in half, and typically differed by a factor of two in the rest."}, "notes": ["The values leave out spin–orbit coupling.", "The remaining notes are on the crystal's structure and ground state.", "r²SCAN+U can choose the wrong magnetic order, or give one to a crystal that really has none."], "caution": "The crystal's structure or ground state is in some doubt; see the notes after the results.", "structure": {"cell": {"a": 4.867, "c": 15.722}, "sites": [["Pb", "3a", 0, 0, 0], ["Fe", "3b", 0, 0, 0.5], ["B", "6c", 0, 0, 0.2407], ["O", "18f", 0.0321, 0.4072, 0.909]], "relaxed_in": "r²SCAN+U (U = 2.5 eV on Fe)", "starting_structure": "a calculated one from the Alexandria database"}, "values": {"log_moment_slope_with_log_volume": -0.01, "hydrostatic_bulk_modulus_GPa": 129}, "ground_state": {"method": "r²SCAN+U", "program": "dft", "energy_above_hull_meV_per_atom": 54, "magnetic_order": "ferromagnetic"}, "notes_on_the_results": {"notes": ["With 2% less and more volume (steps of 0.02 in ln V), and the shape and atoms relaxed, in the same magnetic order, the pressure changes by +2.71 and −2.44 GPa, which is a bulk modulus of 129 GPa. Each 1% of volume changes a by 0.20% and c by 0.60%.", "The integral of the spin density's size, which is 0.51 μB per atom, changes by 0.00% when squeezed and by −0.05% when stretched, so d ln m/d ln V is −0.01. The net moment doesn't change.", "The remaining notes are on the crystal's structure and ground state.", "The Fe ions lie on a symmetry axis and, by a rough count from the net moment, may have their d level partly filled, and no run started from a Jahn–Teller distortion that alternates from ion to ion. So r²SCAN+U could have missed a gap that needs such a distortion, or an order of the orbitals or charges.", "The crystal comes out as a metal with its U, which suits insulators: a U favours moments, and an order of charges or orbitals that would open a gap can be missed."]}, "run_times": {"this_property": ["r²SCAN+U relaxation in a fixed cell, 5 runs (10 atoms, 800 k-points, spin-polarised): from 7 s to 23 s (both of those: 1 step) on 16 vCPUs, summing to 79 s."]}}